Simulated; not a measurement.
{"formula": "C5H8NO3PS", "space_group": "P2_1/c", "property": "effective masses", "method": {"name": "r²SCAN+rVV10 without spin–orbit coupling or phonons, as the bare bands' conductivity masses, averaged over each edge's carriers at 300 K", "program": "The DFT code and BoltzTraP2 26.3.1"}, "notes": ["A carrier's mass is the harmonic mean over directions.", "The distance to the next band is the least at one k-point, among the states within 0.1 eV of the edge.", "Values are capped at 50 mₑ. A heavier mass is only rough, and the interpolation's noise can make it far too light.", "Coordinates of k are in the reciprocal axes of the conventional cell.", "The remaining notes are on the crystal's structure and ground state.", "In a crystal of molecules, the gap in r²SCAN+rVV10 was typically 35 to 45% narrower than by G₀W₀ in our tests."], "structure": {"cell": {"a": 6.536, "b": 8.948, "c": 13.582, "beta": 107.3}, "sites": [["C", "4e", 0.1431, 0.0669, 0.3308], ["C", "4e", 0.1552, 0.1712, 0.4083], ["C", "4e", 0.1935, 0.582, 0.8565], ["C", "4e", 0.2205, 0.1251, 0.5099], ["C", "4e", 0.2566, 0.6226, 0.9592], ["H", "4e", 0.095, 0.1003, 0.2506], ["H", "4e", 0.1141, 0.2127, 0.8908], ["H", "4e", 0.1865, 0.6659, 0.7981], ["H", "4e", 0.2359, 0.1997, 0.5744], ["H", "4e", 0.2965, 0.7357, 0.9866], ["H", "4e", 0.3209, 0.5547, 0.1103], ["H", "4e", 0.2957, 0.5224, 0.439], ["H", "4e", 0.4578, 0.2329, 0.7666], ["P", "4e", 0.4394, 0.5084, 0.3099], ["O", "4e", 0.2676, 0.5542, 0.3662], ["O", "4e", 0.3552, 0.1449, 0.7555], ["O", "4e", 0.4097, 0.6231, 0.224], ["N", "4e", 0.2693, 0.5191, 0.0323], ["S", "4e", 0.268, 0.5084, 0.5922]], "relaxed_in": "r²SCAN+rVV10", "starting_structure": "a measured one from the Crystallography Open Database"}, "values": {"electron_mass_mₑ": 8.8, "electron_masses_by_direction_mₑ": {"along a": 3.3, "along b": 38, "normal to the ab plane": "over 50"}, "electron_density_of_states_mass_mₑ": 11, "effective_density_of_conduction_states_at_300_K_per_cm3": 9.3e+20, "conduction_bottom_at": "zone-boundary point k = (0, 0.5, 0.5)", "distance_to_the_next_conduction_band_eV": 0.0, "hole_mass_mₑ": 6.8, "hole_masses_by_direction_mₑ": {"at 22° from [101]": 4.4, "along b": 5.0, "at 18° from [10−1]": "over 50"}, "hole_density_of_states_mass_mₑ": 6.9, "effective_density_of_valence_states_at_300_K_per_cm3": 4.6e+20, "valence_top_at": "Γ", "distance_to_the_next_valence_band_eV": 0.0}, "ground_state": {"method": "r²SCAN+rVV10", "program": "dft", "energy_above_hull_meV_per_atom": 135, "magnetic_order": "none"}, "notes_on_the_results": {"notes": ["Electrons, whose edge lies at the zone-boundary point k = (0, 0.5, 0.5): 3.26 mₑ along a, 37.6 along b and 170 normal to the ab plane, with a harmonic mean of 8.84. Their density-of-states mass, with all bands and valleys, is 11.1 mₑ. Two bands meet at the edge, to within 5 meV.", "Holes, whose edge lies at Γ: 4.43 mₑ at 22° from [101], 5.05 along b and 58 at 18° from [10−1], with a harmonic mean of 6.80. Their density-of-states mass, with all bands and valleys, is 6.92 mₑ. At the edge's own wavevector, the next band lies 0.16 eV lower. Among the states within 0.1 eV of the edge, that vertical distance falls to zero."], "on_the_method": {"known_error": "We have no test on crystals of molecules or on bands as narrow as its electrons' and holes', whose masses depend strongly on the functional, and whose real carriers often hop as small polarons."}}, "run_times": {"this_property": ["r²SCAN+rVV10 single point with band energies, 6 runs (76 atoms, 16 k-points): from 13 s (bands at 1 k-point) to 2.3 min (bands at 136 k-points) on 16 vCPUs, summing to 7.2 min.", "BoltzTraP2, band interpolation and Boltzmann transport (76 atoms, 12 bands, 309 irreducible k-points): 4 s on 4 vCPUs (Intel Xeon).", "Together these used 1.9 vCPU-hours."]}}